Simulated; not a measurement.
{"material": "amorphous SiO₂/largely crystalline HfO₂ with an oxide layer of 75% Sc and 25% Al", "family": "dipole layers between amorphous silica and largely crystalline hafnia", "design": {"dopant": "Sc", "codopant": "Al", "share": 25}, "added_cations_1e14_per_cm2": {"Al": 1.81, "Sc": 5.44}, "method": "Learned potentials made this structure. NEP89 quenched the two films, and PET-MAD relaxed them, and then, with every mass set to 25 u, melted the middle of the stack at 5000 K, held it at 3200 K for 4.5 ps, cooled it to 1400 K in 9 ps and then to 100 K, and relaxed it. r²SCAN at 500 eV (PAW, Γ point, dipole correction) then relaxed it for up to 12 steps, towards 0.12 eV/Å. Atoms tagged 0 stayed where the potentials put them, and those tagged 2 moved as one body. The undoped stacks' and crystalline oxides' values were calculated beforehand in the DFT code, with the same PAW files. A threshold shift is the vacuum step of a blank, which is the same stack with a layer of HfO₂, less this stack's.", "check_against_measurements": "This method missed its check: for six elements, differences between mean shifts were 0.32 V off, where 0.25 was allowed and predicting no change gives 0.44. That supports a large change's direction, and not its size. The other quantities are unchecked. Measured with Al alone, in other stacks: +40 mV for each 10¹⁴/cm² (Suarez-Segovia et al., IEEE Electron Device Letters), and +0.12 V for 0.56 nm of its oxide (Zheng et al., IEEE Transactions on Electron Devices, 2022). Measured with Sc alone, in other stacks: −0.05 V for a whole film of its oxide, with fixed charge taken out (Adachi et al., ECS Transactions 11(4), 157, 2007).", "limits": "There is no silicon channel, gate metal or fixed charge, and the layer was put at the interface by hand. The potentials have no explicit long-range electrostatics. PET-MAD's energies favour large dipoles more than r²SCAN's do, so it probably exaggerates differences between layers. The slab's free faces can set its gap. The melt's height is fixed by an assumed volume for each oxide, which the added thickness mostly repeats.", "note": "This is one small glass. Its step scatters from glass to glass by 0.6 to 1.2 V, depending on the layer, so only the mean of many is a prediction. A state's shares are as the DFT code divides it among the atoms, and another division would give other shares.", "zero_of_the_shifts": "The blank only adds HfO₂ to HfO₂, which should shift nothing, yet its vacuum step lies 0.26 ± 0.05 V from that of the stack with no layer, for an unknown cause. So the zero of these shifts is unsure by about that much, and those from the blank were mostly more negative than the measured ones. This layer's mean shift is negative from the blank and positive from the stack with no layer, so the calculation doesn't show which way it moves a threshold.", "threshold_shift_of_all_cells_V": {"mean": -0.063, "standard_error": 0.067, "cells": 127, "mean_from_the_stack_with_no_layer": 0.198}, "r2SCAN": {"vacuum_step_hafnia_less_silica_eV": -0.9, "slab_gap_eV": 4.455, "highest_filled_state_shares": {"O": 0.96, "Si": 0.0, "Hf": 0.04, "Sc": 0.0, "Al": 0.0}, "lowest_empty_state_shares": {"O": 0.42, "Si": 0.01, "Hf": 0.38, "Sc": 0.17, "Al": 0.01}, "threshold_shift_V": -0.689, "largest_force_left_eV_per_angstrom": 0.028, "dopants": {"Al": {"effective_coordination_number": 3.89, "oxygen_bond_angstrom": 1.775, "share_of_its_oxygens_on_Si": 0.43, "share_of_its_oxygens_on_Hf": 0.57}, "Sc": {"effective_coordination_number": 4.75, "oxygen_bond_angstrom": 2.053, "share_of_its_oxygens_on_Si": 0.42, "share_of_its_oxygens_on_Hf": 0.65}}, "Si_O_Si_bridges": 42, "oxygens_on_one_Si": 13, "O_O_bonds": 0}, "structure_from_the_learned_potentials": {"cell_angstrom": [10.5, 10.5, 29.0], "elements": "O Si O O Si O O O O O O O Si Si O O Si Si O O Si O O O O O O Si Si O Si Si O Si Si Si O Si O O O Si Si O O O O O Si Si O O Si Si O O O O O O Si O O O O Si O O O O Si O O O O Hf O O Hf O O O O O O O Hf O O O O O O Hf O O O O Hf O O O Hf Hf O O Hf Hf O O O O O O O O Hf O Hf O Hf Hf O Hf O Hf O Hf O Hf Hf O Hf O O Hf O Hf Hf O O Hf O Hf O O O Sc Sc O O O O O Sc Sc O O Al Al O Sc Sc O", "tags": "11101010001001110000010010011111101100010101111100010010000101001011001012222211221111222121212211221211112221111112122212222121211121212221121111111111111111111111", "positions_angstrom": [[1.962, 5.148, 10.225], [1.978, 0.223, 13.022], [8.714, 3.144, 12.206], [10.174, 3.996, 5.473], [5.79, 4.012, 14.576], [6.128, 1.006, 5.95], [5.667, 1.078, 10.531], [4.032, 7.667, 8.574], [0.287, 7.834, 7.788], [8.171, 8.088, 8.138], [5.463, 2.429, 14.176], [9.475, 1.37, 5.864], [5.433, 10.312, 6.845], [3.355, 4.39, 9.808], [9.92, 8.973, 10.11], [9.694, 9.47, 12.635], [9.619, 8.668, 8.538], [2.504, 10.096, 7.106], [2.319, 4.42, 5.851], [2.261, 8.677, 6.304], [0.765, 8.012, 6.244], [6.995, 6.831, 10.224], [1.303, 0.606, 6.733], [10.314, 9.224, 5.633], [7.982, 7.236, 12.684], [5.412, 8.695, 6.527], [7.575, 3.194, 5.774], [1.844, 6.438, 11.228], [5.493, 10.107, 11.307], [4.528, 5.343, 10.487], [6.832, 7.539, 11.656], [8.642, 4.117, 13.508], [9.919, 3.74, 10.031], [4.936, 7.294, 7.27], [4.48, 5.726, 12.074], [9.168, 2.472, 10.751], [6.409, 2.52, 8.077], [6.594, 1.3, 9.138], [6.242, 6.45, 7.717], [3.54, 2.985, 10.544], [8.523, 5.543, 8.696], [10.368, 10.049, 11.266], [10.264, 0.127, 6.517], [7.942, 1.797, 9.894], [0.43, 6.724, 11.847], [5.353, 0.098, 12.831], [5.446, 6.994, 12.318], [6.766, 9.133, 11.26], [9.132, 2.937, 6.181], [0.816, 5.0, 6.105], [6.099, 10.469, 8.328], [2.237, 7.745, 10.369], [6.217, 2.586, 6.452], [9.75, 4.507, 8.57], [6.587, 1.086, 16.714], [9.269, 3.171, 7.785], [0.504, 5.069, 7.703], [4.152, 6.164, 6.393], [0.719, 6.55, 5.54], [4.226, 9.375, 10.667], [3.755, 4.588, 6.624], [0.826, 6.091, 15.965], [2.544, 9.824, 8.698], [3.454, 4.271, 8.188], [1.465, 10.113, 11.596], [7.463, 6.754, 8.71], [2.949, 6.178, 12.445], [4.81, 4.393, 12.976], [3.888, 0.28, 6.704], [4.923, 3.544, 6.125], [3.256, 8.667, 9.589], [9.679, 10.195, 7.98], [3.723, 7.487, 19.792], [2.712, 2.294, 21.507], [10.487, 2.286, 21.702], [4.116, 7.535, 21.998], [2.745, 0.537, 23.458], [7.996, 0.538, 23.459], [2.82, 2.29, 19.377], [7.913, 0.696, 14.576], [10.48, 5.782, 21.706], [7.99, 4.036, 23.473], [1.519, 0.564, 19.234], [6.673, 3.636, 16.084], [3.658, 9.391, 18.016], [9.146, 2.196, 17.873], [9.363, 4.032, 21.998], [2.74, 4.034, 23.468], [0.306, 0.531, 23.517], [9.173, 9.272, 17.818], [2.704, 5.78, 21.51], [4.302, 2.344, 17.897], [7.954, 5.78, 21.512], [7.978, 5.677, 19.208], [7.963, 2.296, 21.512], [10.487, 9.28, 21.699], [1.217, 7.238, 18.94], [2.319, 0.949, 16.227], [1.454, 2.285, 23.09], [7.993, 7.533, 23.463], [6.188, 8.935, 18.367], [5.552, 7.54, 23.527], [2.815, 9.526, 15.992], [5.906, 0.578, 14.706], [1.433, 3.59, 15.3], [9.079, 4.092, 19.927], [4.116, 4.036, 21.997], [6.705, 2.288, 23.094], [5.233, 9.285, 21.706], [7.133, 4.576, 13.78], [6.786, 3.715, 18.854], [6.742, 0.717, 19.374], [8.638, 7.523, 19.885], [6.125, 6.038, 18.271], [9.227, 3.398, 14.905], [0.302, 7.534, 23.522], [8.202, 2.119, 16.16], [5.556, 0.536, 23.52], [9.368, 7.531, 21.995], [5.549, 4.036, 23.526], [7.89, 9.37, 19.37], [4.122, 0.538, 21.994], [2.741, 7.533, 23.465], [6.7, 5.786, 23.098], [5.238, 2.289, 21.705], [8.024, 2.318, 19.5], [5.23, 5.788, 21.711], [2.377, 5.529, 19.438], [2.711, 9.284, 21.509], [5.266, 4.182, 17.639], [10.307, 7.598, 17.115], [9.237, 0.484, 19.856], [1.453, 9.281, 23.09], [1.508, 3.811, 19.07], [7.963, 9.284, 21.51], [2.251, 9.062, 19.341], [0.299, 4.032, 23.524], [9.373, 0.533, 21.992], [6.703, 9.285, 23.092], [4.049, 0.616, 19.884], [0.726, 0.987, 13.796], [1.449, 5.78, 23.094], [3.946, 4.069, 19.896], [5.198, 0.348, 18.116], [10.029, 1.129, 11.022], [9.061, 6.13, 17.629], [9.743, 5.32, 13.718], [4.475, 2.373, 12.131], [9.786, 7.392, 13.245], [3.538, 7.534, 16.148], [3.52, 5.477, 17.748], [3.048, 1.394, 12.88], [2.378, 9.517, 14.036], [4.671, 4.764, 15.538], [2.89, 5.741, 15.853], [4.748, 7.506, 17.998], [10.142, 1.072, 16.018], [1.201, 9.2, 17.34], [0.099, 4.677, 15.175], [1.169, 1.856, 15.327], [4.767, 10.089, 15.933], [9.678, 10.227, 14.506], [10.428, 0.424, 18.011], [9.882, 8.326, 15.194]]}, "structure_after_r2SCAN": {"cell_angstrom": [10.5, 10.5, 29.0], "elements": "O Si O O Si O O O O O O O Si Si O O Si Si O O Si O O O O O O Si Si O Si Si O Si Si Si O Si O O O Si Si O O O O O Si Si O O Si Si O O O O O O Si O O O O Si O O O O Si O O O O Hf O O Hf O O O O O O O Hf O O O O O O Hf O O O O Hf O O O Hf Hf O O Hf Hf O O O O O O O O Hf O Hf O Hf Hf O Hf O Hf O Hf O Hf Hf O Hf O O Hf O Hf Hf O O Hf O Hf O O O Sc Sc O O O O O Sc Sc O O Al Al O Sc Sc O", "tags": "11101010001001110000010010011111101100010101111100010010000101001011001012222211221111222121212211221211112221111112122212222121211121212221121111111111111111111111", "positions_angstrom": [[1.907, 5.108, 10.197], [1.888, 0.152, 12.983], [8.632, 3.073, 12.15], [10.174, 3.996, 5.473], [5.667, 3.937, 14.47], [6.128, 1.006, 5.95], [5.656, 1.068, 10.516], [4.032, 7.667, 8.574], [0.287, 7.834, 7.788], [8.171, 8.088, 8.138], [5.367, 2.347, 14.075], [9.475, 1.37, 5.864], [5.433, 10.312, 6.845], [3.302, 4.354, 9.793], [9.891, 8.931, 10.102], [9.643, 9.398, 12.577], [9.619, 8.668, 8.538], [2.504, 10.096, 7.106], [2.319, 4.42, 5.851], [2.261, 8.677, 6.304], [0.765, 8.012, 6.244], [6.982, 6.803, 10.223], [1.303, 0.606, 6.733], [10.314, 9.224, 5.633], [7.878, 7.218, 12.715], [5.412, 8.695, 6.527], [7.575, 3.194, 5.774], [1.786, 6.403, 11.187], [5.458, 10.083, 11.261], [4.468, 5.316, 10.454], [6.769, 7.514, 11.646], [8.523, 4.055, 13.433], [9.911, 3.72, 10.024], [4.936, 7.294, 7.27], [4.409, 5.693, 12.036], [9.162, 2.438, 10.718], [6.409, 2.52, 8.077], [6.594, 1.3, 9.138], [6.242, 6.45, 7.717], [3.47, 2.936, 10.502], [8.523, 5.543, 8.696], [10.332, 10.012, 11.239], [10.264, 0.127, 6.517], [7.951, 1.76, 9.858], [0.361, 6.677, 11.78], [5.23, 0.052, 12.77], [5.368, 6.966, 12.278], [6.726, 9.108, 11.239], [9.132, 2.937, 6.181], [0.816, 5.0, 6.105], [6.099, 10.469, 8.328], [2.2, 7.707, 10.333], [6.217, 2.586, 6.452], [9.75, 4.507, 8.57], [6.371, 1.02, 16.625], [9.269, 3.171, 7.785], [0.504, 5.069, 7.703], [4.152, 6.164, 6.393], [0.719, 6.55, 5.54], [4.191, 9.355, 10.64], [3.755, 4.588, 6.624], [0.66, 5.972, 15.864], [2.544, 9.824, 8.698], [3.454, 4.271, 8.188], [1.429, 10.071, 11.532], [7.463, 6.754, 8.71], [2.88, 6.141, 12.412], [4.724, 4.336, 12.902], [3.888, 0.28, 6.704], [4.923, 3.544, 6.125], [3.221, 8.643, 9.576], [9.679, 10.195, 7.98], [3.448, 7.274, 19.646], [2.399, 2.076, 21.357], [10.173, 2.068, 21.552], [3.803, 7.318, 21.848], [2.431, 0.319, 23.308], [7.683, 0.32, 23.309], [2.556, 2.092, 19.214], [7.733, 0.556, 14.521], [10.167, 5.564, 21.556], [7.677, 3.819, 23.323], [1.257, 0.367, 19.12], [6.523, 3.557, 15.967], [3.433, 9.201, 17.903], [8.92, 2.008, 17.77], [9.05, 3.815, 21.848], [2.427, 3.816, 23.318], [-0.008, 0.313, 23.367], [8.93, 9.084, 17.671], [2.39, 5.562, 21.36], [4.068, 2.172, 17.77], [7.64, 5.562, 21.362], [7.737, 5.462, 19.043], [7.65, 2.078, 21.362], [10.174, 9.063, 21.549], [0.953, 7.038, 18.788], [2.117, 0.799, 16.192], [1.141, 2.067, 22.94], [7.68, 7.316, 23.313], [5.954, 8.747, 18.19], [5.238, 7.322, 23.377], [2.61, 9.376, 15.91], [5.727, 0.482, 14.66], [1.274, 3.47, 15.214], [8.806, 3.879, 19.783], [3.803, 3.819, 21.847], [6.392, 2.07, 22.944], [4.92, 9.067, 21.556], [7.015, 4.514, 13.68], [6.537, 3.504, 18.694], [6.48, 0.498, 19.256], [8.384, 7.308, 19.723], [5.883, 5.842, 18.141], [9.067, 3.318, 14.834], [-0.012, 7.316, 23.372], [8.014, 2.016, 16.051], [5.243, 0.319, 23.37], [9.055, 7.314, 21.845], [5.236, 3.819, 23.376], [7.632, 9.158, 19.216], [3.809, 0.321, 21.844], [2.428, 7.315, 23.315], [6.387, 5.568, 22.948], [4.924, 2.071, 21.555], [7.749, 2.107, 19.36], [4.916, 5.57, 21.561], [2.119, 5.32, 19.273], [2.397, 9.066, 21.359], [5.03, 4.009, 17.492], [10.089, 7.42, 17.028], [8.964, 0.269, 19.711], [1.14, 9.063, 22.94], [1.257, 3.61, 18.863], [7.649, 9.066, 21.36], [2.006, 8.871, 19.205], [-0.014, 3.814, 23.374], [9.06, 0.315, 21.842], [6.39, 9.067, 22.942], [3.774, 0.415, 19.731], [0.606, 0.883, 13.733], [1.136, 5.563, 22.944], [3.657, 3.87, 19.753], [4.959, 0.18, 17.988], [10.014, 1.094, 10.99], [8.84, 5.912, 17.467], [9.643, 5.229, 13.631], [4.37, 2.294, 12.095], [9.715, 7.314, 13.197], [3.354, 7.387, 16.018], [3.285, 5.303, 17.594], [2.946, 1.341, 12.905], [2.258, 9.398, 13.942], [4.503, 4.64, 15.418], [2.707, 5.6, 15.697], [4.511, 7.322, 17.855], [9.971, 0.971, 15.918], [0.981, 9.025, 17.235], [-0.057, 4.556, 15.102], [1.015, 1.738, 15.266], [4.555, 9.974, 15.844], [9.525, 10.122, 14.441], [10.178, 0.239, 17.901], [9.761, 8.219, 15.098]]}, "run_times": ["melt and quench of 2 cells with the learned potential PET-MAD, 64 runs (164 atoms): 2,057 to 5,938 s each on 4 vCPUs (AMD EPYC, Intel Xeon).", "r²SCAN relaxation, 128 runs (164 atoms): 103 to 852 s each on 16 vCPUs (AMD EPYC, Intel Xeon).", "HSE06 single point, 4 runs (164 atoms): 403 to 654 s each on 16 vCPUs (AMD EPYC)."]}